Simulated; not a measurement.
{"formula": "Cd2Mn(PO4)2", "space_group": "P-1", "property": "effective masses", "method": {"name": "r²SCAN+U without spin–orbit coupling or phonons, as the bare bands' conductivity masses, averaged over each edge's carriers at 300 K", "program": "The DFT code and BoltzTraP2 26.3.1"}, "notes": ["A carrier's mass is the harmonic mean over directions.", "The distance to the next band is the least at one k-point, among the states within 0.1 eV of the edge.", "A density-of-states mass is that of one band with both spins which would hold as many carriers.", "The moments are held in their order, which a real crystal may have lost at 300 K. Another order, even of nearly the same energy, can halve or double a heavy mass.", "These masses can depend strongly on the U, and with the same U two codes differed by a quarter in one of our tests. Real carriers in such a crystal may hop as small polarons, which are left out.", "Coordinates of k are in the reciprocal axes of the conventional cell.", "The remaining notes are on the crystal's structure and ground state.", "In our tests on oxides of divalent Mn or Ni, the gap in r²SCAN with a U was mostly too narrow, by up to 1.8 eV.", "r²SCAN+U can choose the wrong magnetic order, or give one to a crystal that really has none."], "caution": "Some of these results are doubtful; see the notes after them.", "values": {"electron_mass_mₑ": 0.44, "electron_masses_by_direction_mₑ": {"at 8° from [101]": 0.4, "at 10° from [11−1]": 0.44, "at 13° from [1−10]": 0.48}, "electron_density_of_states_mass_mₑ": 0.28, "effective_density_of_conduction_states_at_300_K_per_cm3": 3.7e+18, "conduction_bottom_at": "Γ", "distance_to_the_next_conduction_band_of_its_spin_eV": 2.29, "distance_to_the_conduction_bottom_of_the_other_spin_eV": 0.09, "hole_mass_mₑ": 7.6, "hole_masses_by_direction_mₑ": {"at 10° from a": 4.0, "at 14° from [1−11]": 9.4, "at 23° from [011]": 28}, "hole_density_of_states_mass_mₑ": 7.2, "effective_density_of_valence_states_at_300_K_per_cm3": 4.8e+20, "valence_top_at": "near k = (0.43, 0.13, −0.41)", "distance_to_the_next_valence_band_of_its_spin_eV": 0.67, "distance_to_the_valence_top_of_the_other_spin_eV": 1.24}, "structure": {"cell": {"a": 5.187, "b": 5.237, "c": 6.881, "alpha": 79.62, "beta": 87.49, "gamma": 65.24}, "sites": [["Cd", "2i", 0.3, 0.2524, 0.301], ["Mn", "1a", 0, 0, 0], ["P", "2i", 0.3509, 0.3743, 0.7884], ["O", "2i", 0.156, 0.6944, 0.7291], ["O", "2i", 0.2459, 0.238, -0.0265], ["O", "2i", 0.3429, 0.6584, 0.1752], ["O", "2i", 0.3584, 0.2042, 0.6245]], "relaxed_in": "r²SCAN+U (U = 1.7 eV on Mn)", "starting_structure": "a calculated one from the Open Quantum Materials Database"}, "ground_state": {"method": "r²SCAN+U", "program": "dft", "energy_above_hull_meV_per_atom": 21, "magnetic_order": "ferromagnetic", "kind_of_order_is_decided_in_this_method": false}, "notes_on_the_results": {"notes": ["The remaining notes are on the crystal's structure and ground state.", "The crystal's relaxation moved far from the starting structure.", "The magnetic order is undecided, since the lowest states are too close to rank with confidence.", "The gap depends on the order: in r²SCAN+U and on the same k-points, another state, with opposed spins and no net moment, has a gap that is 0.07 eV wider."], "on_the_method": {"known_error": "We have no test on magnets or on bands as narrow as its holes', whose masses depend strongly on the functional and the U, and whose real carriers often hop as small polarons."}}, "run_times": {"this_property": ["r²SCAN+U single point with band energies, 6 runs (13 atoms, 252 k-points, spin-polarised): from 15 s (bands at 162 k-points) to 47 s (bands at 320 k-points) on 16 vCPUs, summing to 2.5 min.", "BoltzTraP2, band interpolation and Boltzmann transport (13 atoms, 3 bands, 663 irreducible k-points): 13 s on 4 vCPUs (AMD EPYC).", "Together these used 42 vCPU-minutes."]}}